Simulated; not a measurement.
{"formula": "C4H10SeSn", "space_group": "P2_1/c", "property": "effective masses", "method": {"name": "r²SCAN+rVV10 without spin–orbit coupling or phonons, as the bare bands' conductivity masses, averaged over each edge's carriers at 300 K", "program": "The DFT code and BoltzTraP2 26.3.1", "known_error": "We have no test on crystals of molecules, whose masses depend strongly on the functional, and whose real carriers often hop as small polarons."}, "notes": ["A carrier's mass is the harmonic mean over directions.", "The distance to the next band is the least at one k-point, among the states within 0.1 eV of the edge.", "Coordinates of k are in the reciprocal axes of the conventional cell.", "The remaining notes are on the crystal's structure and ground state.", "In a crystal of molecules, the gap in r²SCAN+rVV10 was typically 35 to 45% narrower than by G₀W₀ in our tests."], "structure": {"cell": {"a": 9.046, "b": 11.077, "c": 6.801, "beta": 83.99}, "sites": [["Sn", "4e", 0.236, 0.0219, 0.1798], ["C", "4e", 0.0045, 0.0748, 0.2198], ["C", "4e", 0.2759, 0.6532, 0.8003], ["C", "4e", 0.2925, 0.0091, 0.8584], ["C", "4e", 0.3705, 0.1617, 0.2904], ["H", "4e", -0.0133, 0.1473, 0.328], ["H", "4e", 0.0223, 0.6082, 0.4237], ["H", "4e", 0.1711, 0.7019, 0.83], ["H", "4e", 0.3262, 0.6428, 0.9381], ["H", "4e", 0.2965, 0.2285, 0.3661], ["H", "4e", 0.3237, 0.583, 0.315], ["H", "4e", 0.3498, 0.7049, 0.6949], ["H", "4e", 0.386, 0.0687, 0.8119], ["H", "4e", 0.4403, 0.2051, 0.1702], ["H", "4e", 0.4403, 0.123, 0.3957], ["Se", "4e", 0.131, 0.0585, 0.7049]], "relaxed_in": "r²SCAN+rVV10", "starting_structure": "a measured one from the Crystallography Open Database"}, "values": {"electron_mass_mₑ": 1.6, "electron_masses_by_direction_mₑ": {"along c": 1.1, "along b": 1.2, "normal to the bc plane": 9.2}, "electron_density_of_states_mass_mₑ": 2.5, "effective_density_of_conduction_states_at_300_K_per_cm3": 1e+20, "conduction_bottom_at": "near k = (0.31, 0, −0.03)", "distance_to_the_next_conduction_band_eV": 0.1, "hole_mass_mₑ": 2.3, "hole_masses_by_direction_mₑ": {"along c": 0.96, "along b": 4.5, "normal to the bc plane": 43}, "hole_density_of_states_mass_mₑ": 3.4, "effective_density_of_valence_states_at_300_K_per_cm3": 1.6e+20, "valence_top_at": "Γ", "distance_to_the_next_valence_band_eV": 0.0}, "ground_state": {"method": "r²SCAN+rVV10", "program": "dft", "energy_above_hull_meV_per_atom": 240, "magnetic_order": "none"}, "notes_on_the_results": {"notes": ["The remaining notes are on the crystal's structure and ground state.", "Its volume ends 5% smaller than in the measured structure from which it began. The calculation leaves out thermal and zero-point expansion."]}, "run_times": {"this_property": ["r²SCAN+rVV10 single point with band energies, 6 runs (64 atoms, 20 k-points): from 10 s (bands at 32 k-points) to 1.7 min (bands at 320 k-points) on 16 vCPUs, summing to 5.1 min.", "BoltzTraP2, band interpolation and Boltzmann transport (64 atoms, 8 bands, 472 irreducible k-points): 4 s on 4 vCPUs (AMD EPYC).", "Together these used 82 vCPU-minutes."]}}